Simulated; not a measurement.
{"formula": "CoHfF6", "space_group": "C2/m", "property": "orbital make-up of the electronic states", "method": {"name": "r²SCAN+U+rVV10 (U = 2.3 eV on Co), with Löwdin's projections of the states", "program": "our DFT code", "known_error": "In our tests on eleven compounds of Cr to Ni, VASP's U, which acts on other orbitals than our DFT code's, gave the d states 1 to 9 points more of the valence edge, in one made the lowest empty state another band's, and moved the d states' centre up by up to 0.4 eV and the anion's p down by up to 0.6 in the five where those were compared, while another choice of orbitals often changes a share by 10 to 60% of itself."}, "notes": ["Our DFT code projects the states on free atoms' orbitals, made orthogonal by Löwdin's method, and our own script averages over energy, so counts and shares are approximate.", "A shell's centre is the mean energy of the middle 80% of its filled states, over all its element's atoms, and its marks are the means around their 10% and 90% points. Its count includes its share of the bonds, so a formally empty shell has one too.", "What a shell has below the lowest energy that is counted, as in the 2s bands of N, O and F, is left out, so its count can be short.", "Energies are from the valence-band top, and states are counted down to −12 eV. A shell may have gaps between its marks, so its centre is a mean and needn't be a level. Weight in a distant band can pull a mark far out, and the centre too.", "The U lowers the filled states of the shell that it acts on and raises the empty ones, so these figures depend on its size.", "The shares of the highest filled and the lowest empty state are means over any states that are degenerate with them. Those within 0.3 eV can differ, since a flatter band nearby can outweigh that state.", "The rest of the states lies in shells that aren't named, such as most elements' outer s, or in no orbital, as between the atoms. Most metals' empty p shells aren't projected on, so their neighbours' counts and shares take in part of that weight.", "These states are calculated without spin–orbit coupling, which would split Hf 5d.", "The remaining notes are on the crystal's structure and ground state.", "In our tests on five chlorides and bromides, the gap in r²SCAN with a U was up to 1.5 eV too narrow. We have tested no fluoride, whose gap may be several eV too narrow.", "r²SCAN+U+rVV10 can choose the wrong magnetic order, or give one to a crystal that really has none."], "caution": "The crystal's structure or ground state is in some doubt; see the notes after the results.", "structure": {"cell": {"a": 5.103, "b": 8.205, "c": 5.103, "beta": 102.79}, "sites": [["Co", "2a", 0, 0, 0], ["Hf", "2d", 0, 0.5, 0.5], ["F", "4i", 0.254, 0, 0.7545], ["F", "8j", 0.2464, 0.3435, 0.7401]], "relaxed_in": "r²SCAN+U+rVV10 (U = 2.3 eV on Co)", "starting_structure": "a calculated one from the Alexandria database"}, "values": {"filled_shells": {"Co 3d": {"electrons_per_atom": 7.1, "centre_eV": -2.05, "lower_mark_eV": -5.2, "upper_mark_eV": -0.1}, "Hf 5d": {"electrons_per_atom": 1.4, "centre_eV": -4.79, "lower_mark_eV": -5.8, "upper_mark_eV": -3.4}, "F 2p": {"electrons_per_atom": 5.6, "centre_eV": -3.76, "lower_mark_eV": -5.4, "upper_mark_eV": -2.4}}, "shares_within_0.3_eV_of_the_valence_band_top_percent": {"Co 3d": 89, "F 2p": 10, "the rest": 1}, "shares_within_0.3_eV_of_the_conduction_band_bottom_percent": {"Co 3d": 95, "Hf 5d": 2, "F 2p": 2, "the rest": 1}, "shares_of_the_highest_filled_state_percent": {"Co 3d": 86, "F 2p": 14}, "shares_of_the_lowest_empty_state_percent": {"Co 3d": 94, "Hf 5d": 4, "F 2p": 1, "the rest": 1}}, "ground_state": {"method": "r²SCAN+U+rVV10", "program": "our DFT code", "energy_above_hull_meV_per_atom": 100, "magnetic_order": "antiferromagnetic"}, "notes_on_the_results": {"notes": ["The remaining notes are on the crystal's structure and ground state.", "Another structure of this formula, one built by analogy with a form of CoZrF₆, in space group R-3, lies 64 meV per atom below the crystal.", "The electrons with a U may settle in several states, and this is the lowest that a search found in this cell."]}, "run_times": {"this_property": ["Our DFT code, r²SCAN+U+rVV10 single point with density of states (16 atoms, 108 k-points, 1,014-point k-mesh for the density of states, spin-polarised): 51 s on 16 vCPUs (AMD EPYC)."]}}